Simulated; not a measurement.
{"formula": "Ta2MnFe3", "space_group": "P6_3/mmc", "property": "optical response and colour of a metal", "method": {"name": "r²SCAN", "program": "dft", "known_error": "In our tests on 21 metals, its reflectance near 633 nm missed the measured one by 4 percentage points in the median, but by 19 to 28 in copper, TiN and AuAl₂, and in an earlier test by 38 in VN."}, "notes": ["The spectrum is that of independent particles, without local fields or spin–orbit coupling. The free electrons' damping isn't calculated, but taken as 0.1 eV. The transitions between bands are smeared by 0.1 eV, and their lifetimes, which would smooth peaks and dips, are left out.", "A reflectance is a flat surface's at normal incidence, and the colour is that of its mirror reflection in daylight. They and ε are means over polarisations. The film is free-standing and has that mean ε, and the sunlight is AM1.5G. The sphere is far smaller than the wavelength, and a value for a range is a mean over photon energy.", "These are the figures of the magnetic order that is given, and can change much with that order. The plasma energy and colour can be far off if the moments are false. Its magnetic order, with its orbitals, has less symmetry than the structure, and so adds to any difference between polarisations. Domains, or warmth, would average that part out.", "The lowest plasmon is taken as the first energy at which ε₁ rises through zero with an ε₂ under 2, or under 5 if that zero is sharp. The strongest peak of energy loss can lie far higher. Over 8 eV ε₁ often grazes zero, so the plasmon can be many eV wide, and another zero could have counted. Its energy hasn't been tested against measurement.", "The remaining notes are on the crystal's structure and ground state.", "r²SCAN puts the magnetic metals Cr, Fe and Co too low in energy beside many of their compounds, so one that has been made can seem unstable, most of all where that element is among its competing phases.", "r²SCAN can give a metal moments that are too large, or that the real one lacks, and can choose the wrong order."], "caution": "The crystal's structure or ground state is in some doubt; see the notes after the results.", "structure": {"cell": {"a": 4.84, "c": 7.99}, "sites": [["Ta", "4f", "1/3", "2/3", 0.0609], ["Mn", "2a", 0, 0, 0], ["Fe", "6h", 0.83, 0.66, 0.25]], "relaxed_in": "r²SCAN", "starting_structure": "a calculated one from the Alexandria database"}, "values": {"unscreened_plasma_energy_of_free_electrons_eV": 2.21, "least_unscreened_plasma_energy_over_polarisations_eV": 1.63, "polarisation_of_plasmon_and_onset": "across c", "lowest_plasmon_eV": 20.55, "interband_onset_eV": null, "reflectance_percent": {"450 nm": 57, "550 nm": 62, "633 nm": 61, "650 nm": 61}, "permittivity_at_633_nm": {"ε1": -0.14, "ε2": 31}, "interband_ε2": {"0.5 eV": 94, "0.75 eV": 78, "1 eV": 59, "1.25 eV": 49, "1.5 eV": 37, "2 eV": 31, "3 eV": 17, "5 eV": 11}, "plasmonic_quality_−ε1/ε2_at_633_nm": 0.0, "colour_CIELAB": {"L*": 82, "a*": -1, "b*": 3, "C*": 4}, "sunlight_absorbed_by_an_opaque_piece_percent": 37, "daylight_through_a_10_nm_film_percent": 15, "width_of_hyperbolic_range_eV": 0.0, "absorption_of_a_small_sphere_in_water_um2_per_um3": {"400 to 700 nm": 12, "700 to 1350 nm": 3.4}, "mean_interband_ε2_from_800_to_2500_nm": 61}, "ground_state": {"method": "r²SCAN", "program": "dft", "energy_above_hull_meV_per_atom": 26, "magnetic_order": "ferrimagnetic"}, "notes_on_the_results": {"notes": ["The free electrons' plasma energy is 2.21 eV (2.5 across c and 1.6 along c). The plasmon is given for light polarised across c, where the crystal conducts best. That polarisation's ε₁ first rises through zero at 0.22 eV, but with an ε₂ of 196 that is too damped to count as a plasmon. The lowest zero that is sharp, or has little loss, is the plasmon at 20.55 eV.", "For light polarised across c, the ε₂ of the transitions between bands is already over 1 at 0.3 eV, the lowest energy that is looked at, so no onset is given. A clear window, in which it stays under 1 just above the plasmon, is looked for only where the plasmon lies under 5 eV.", "At 633 nm, by axis, ε is −1.3 + 29i across c and 2.1 + 36i along c.", "The absorption of a small sphere of it in water has no strong, clear peak between 0.5 and 5 eV, but rises to 48 μm² per μm³ by 5 eV. The sphere's plasmon needs ε₁ near −3.5 and a small ε₂.", "From 1.17 eV to 2.00 eV, ε₁ is negative for one polarisation and positive for another. But to count as hyperbolic it has to be larger in size than ε₂ in both, and no such range is 0.05 eV wide. Within that stretch it comes nearest at 1.40 eV, where ε is −7.4 + 41i across c and 6.7 + 36i along c.", "The remaining notes are on the crystal's structure and ground state.", "A non-collinear magnetic order, of which none was calculated, is likely to be lower.", "In its magnetic order, a distortion shifts atoms by up to 0.04 Å, which is averaged out in the structure that is given."]}, "run_times": {"this_property": ["r²SCAN single point with independent-particle optics (12 atoms, 700 k-points, 203 bands, k·p interpolation between the k-points, spin-polarised): 3.5 min on 16 vCPUs (Intel Xeon)."]}}